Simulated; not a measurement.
{"formula": "BaCrO4", "space_group": "Pnma", "property": "relaxed structure and ground state", "method": {"name": "r²SCAN+D3", "program": "dft", "in_general": "The crystal is relaxed with density functional theory in a plane-wave PAW code, using r²SCAN+D3, with spin. That is r²SCAN, a meta-GGA functional, with the D3(BJ) correction for dispersion forces. DFT starts from a learned potential's guess (PET-MAD or PET-OMat) where that lies near the starting structure, and from the starting structure too where the guess goes far. A few collinear magnetic orders are tried wherever a moment survives, and the relaxation keeps the starting symmetry unless such an order lowers it. All this is at 0 K, for perfectly ordered crystals, without zero-point energy, spin–orbit coupling or a Hubbard U. D3 adds an attraction between pairs of atoms, whose strength goes by their elements and their numbers of neighbours. It is used with Becke–Johnson damping and without its three-body term. D4 has one, but its pair terms differ too, since they depend on charges and have other fitted numbers. In the binding between layers, chains or molecules, that difference outweighed the triples in about half of 38 crystals that we compared. For some elements the pairs' strength can change abruptly with the number of neighbours, which put steps of up to 75 meV per atom in the energies of their measured crystals as we scaled the cells. Such steps turned up with Cr, Mn, Fe, Co, Ni, Ge, Mo, Tc, Ru, Pd, In, Sn, W, Re, Tl and Pb, though seldom with some of them."}, "notes": ["The dispersion term of r²SCAN+D3 can change abruptly with an atom's number of neighbours. As we scaled measured crystals' cells, this put steps of up to 53 meV per atom in the energies of some with Cr. We didn't check this crystal or its elements' references for such a step. One could make its cell and energy wrong."], "values": {"volume_Å3_per_atom": 15.18, "density_g_per_cm3": 4.62, "formation_energy_eV_per_atom": -2.606, "band_gap_eV": 3.24, "least_direct_gap_eV": 3.26, "magnetic_order": "none"}, "structure": {"cell": {"a": 9.08, "b": 5.494, "c": 7.303}, "sites": [["Ba", "4c", 0.1834, 0.25, 0.1562], ["Cr", "4c", 0.0585, 0.25, 0.6942], ["O", "4c", 0.184, 0.25, 0.5342], ["O", "4c", 0.3911, 0.25, 0.8865], ["O", "8d", 0.0817, 0.0078, 0.8232]], "relaxed_in": "r²SCAN+D3", "starting_structure": "a calculated one from the Materials Project", "before_relaxation": {"space_group": "Pnma", "cell": {"a": 9.153, "b": 5.537, "c": 7.364}, "sites": [["Ba", "4c", 0.1839, 0.25, 0.1549], ["Cr", "4c", 0.0573, 0.25, 0.6943], ["O", "4c", 0.1804, 0.25, 0.5324], ["O", "4c", 0.3895, 0.25, 0.8832], ["O", "8d", 0.0817, 0.0083, 0.8226]]}}, "notes_on_the_results": {"notes": ["Relaxed BaCrO₄: space group Pnma, 24 atoms in the primitive cell, 15.18 Å³ per atom, 4.62 g/cm³", "Neighbours: Ba has 12 O at 2.73 to 3.29 Å. Cr has 4 O (2 at 1.63 and 2 at 1.64 Å) [CrO₄ tetrahedron]. O1 has 1 Cr at 1.63 Å and 3 Ba (1 at 2.76 and 2 at 3.13 Å). O2 has 1 Cr at 1.63 Å and 3 Ba (1 at 2.73 and 2 at 3.29 Å). O3 has 1 Cr at 1.64 Å and 3 Ba (1 at 2.80, 1 at 2.84 and 1 at 2.92 Å). The shortest Ba–Cr distance is 3.56 Å.", "Formation energy: −2.606 eV per atom, from bcc Ba (space group Im-3m), antiferromagnetic bcc Cr (space group Im-3m) and O₂ molecules.", "Magnetism: no moments survive from a start with parallel spins.", "Band gap (r²SCAN+D3): 3.24 eV, indirect, from the zone-boundary point k = (0.5, 0, 0.5) to Γ. The least direct gap is 3.26 eV, at Γ. Here k is in the reciprocal axes of the conventional cell."]}, "run_times": {"this_calculation": ["r²SCAN+D3 single point (24 atoms, 24 k-points, spin-polarised): 88 s on 4 vCPUs (Intel Xeon).", "r²SCAN+D3 single point (24 atoms, 120 k-points): 24 s on 16 vCPUs (Intel Xeon).", "r²SCAN+D3 relaxation (24 atoms, 24 k-points, 9 steps): 27 s on 16 vCPUs (AMD EPYC).", "r²SCAN+D3 single point with band energies (24 atoms, 24 k-points, bands at 56 k-points): 7 s on 16 vCPUs (AMD EPYC).", "r²SCAN+D3 single point with band energies, 2 runs (24 atoms, 24 k-points): 22 s (bands at 7 k-points) and 30 s (bands at 16 k-points) on 4 vCPUs (Intel Xeon).", "s-dftd3, D3 dispersion energies at several volumes (24 atoms): 1 s on 4 vCPUs (AMD EPYC).", "Together these used 25 vCPU-minutes."]}}